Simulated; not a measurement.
{"formula": "AgGaSe2", "space_group": "I-42d", "property": "the gap and the moments in a hybrid functional", "method": {"name": "a hybrid functional, starting from the crystal as relaxed in r²SCAN", "program": "dft", "settings": {"hybrid": "PBE0"}, "run_in": "PBE0", "as_run": ["The DFT code calculated the crystal as relaxed in r²SCAN, with no atom moved, in PBE0, which has 25% exact exchange at every range, with the rest of exchange and correlation from PBE."], "in_general": "Bands and any moments are made self-consistent in the hybrid from the ground state's magnetic order, with atoms held and without spin–orbit coupling. The less a crystal screens, the more exact exchange it needs. In our tests against 125 nonmagnetic solids' measured gaps, HSE06 was mostly nearer where PBE0 gave under 5 eV, which averaged 0.5 too wide. PBE0 was nearer above. Beyond 6.5 eV both fell short. The DFT code gives the levels and the moments, and our own scripts find the band edges among them."}, "notes": ["The DFT code calculated the crystal as relaxed in r²SCAN, with no atom moved, in PBE0, which has 25% exact exchange at every range, with the rest of exchange and correlation from PBE."], "values": {"band_gap_by_PBE0_in_eV": 2.01}, "structure": {"cell": {"a": 6.016, "c": 10.995}, "sites": [["Ag", "4a", 0, 0, 0], ["Ga", "4b", 0, 0, 0.5], ["Se", "8d", 0.2823, 0.25, 0.125]], "relaxed_in": "r²SCAN", "starting_structure": "a measured one from the Crystallography Open Database"}, "notes_on_the_results": {"notes": ["Band gap (PBE0): 2.01 eV, direct, at Γ. r²SCAN's own gap is 0.84 eV, and direct."]}, "run_times": {"this_calculation": ["PBE0 single point (8 atoms, 75 k-points): 23 s on 16 vCPUs (Intel Xeon).", "PBE0 single point with band energies (8 atoms, 75 k-points, bands at 3 k-points): 52 s on 16 vCPUs (AMD EPYC).", "Together these used 20 vCPU-minutes."]}}